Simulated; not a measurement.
{"formula": "MgCuSi", "space_group": "C2/m", "property": "Bader charges", "method": {"name": "r²SCAN, with Bader's analysis of the density", "program": "our DFT code", "known_error": "In our tests on over 100 crystals, our DFT code's and VASP's mean charges of an element differed by 0.01 e in the median, and by about 0.3 e at most, in perchlorates, where our DFT code's match a calculation with all the electrons."}, "notes": ["A Bader charge is not an oxidation state: in a salt it's usually smaller, and in an alloy it also counts how the atoms share the space.", "Our own script averages the atoms' charges, and gives any maximum of the density on a bond between two like atoms of a non-metal or metalloid to those atoms.", "Electrons between the atoms, as in an electride, count as an atom's unless the density has a maximum there."], "caution": "The crystal's structure or ground state is in some doubt; see the notes after the results.", "values": {"mean_charges_e": {"Mg": 1.62, "Cu": -0.79, "Si": -0.84}, "mean_basin_volumes_Å3": {"Mg": 6.0, "Cu": 18.4, "Si": 21.5}}, "structure": {"cell": {"a": 9.37, "b": 4.005, "c": 6.396, "beta": 130.16}, "sites": [["Mg", "4i", 0.0557, 0, 0.2954], ["Cu", "4i", 0.3253, 0, 0.891], ["Si", "4i", 0.3446, 0, 0.2885]], "relaxed_in": "r²SCAN", "starting_structure": "a calculated one from the Alexandria database"}, "ground_state": {"method": "r²SCAN", "program": "our DFT code", "energy_above_hull_meV_per_atom": 82, "magnetic_order": "none"}, "notes_on_the_results": {"notes": ["The remaining notes are on the crystal's structure and ground state.", "Another structure of this formula, one from Alexandria in space group P4/nmm, lies 43 meV per atom below the crystal."]}, "run_times": {"this_property": ["Our DFT code, r²SCAN single point with Bader charges (6 atoms, 1,008 k-points): 38 s on 4 vCPUs (Intel Xeon)."]}}